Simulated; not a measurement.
{"material": "amorphous La₁O₀.₉₁N₀.₃₉ on GaN", "family": "amorphous insulators on GaN and silicon carbide", "design": {"channel": "GaN", "host": "La", "guest": null, "share": 0.3, "nitrogen": 0.3}, "what": "one periodic stack of amorphous La₁O₀.₉₁N₀.₃₉ and GaN(0001), with two interfaces", "formula": "Ga120La43H18N139O45", "method": "Quenched from the melt with the learned potential PET-MAD, and partly relaxed in r²SCAN with the channel's inner planes held. The barriers use this stack's line-up, HSE06 edges for the channel, and dielectric-dependent PBE0 edges for the vibrating glass. The channel is two mirrored halves, whose backs are capped with hydrogen and face each other across a gap.", "check_against_measurements": {"summary": "Barriers for holes were compared with 18 photoemission values from three groups, mostly of simple oxides on GaN. A change of insulator within one group's values was 0.63 eV off, against 1.03 eV for predicting no change, but among the metal oxides alone it was hardly better than predicting no change. Barriers for electrons failed the same check (1.6 eV off, no better than no change), and oxynitrides, the interface's own dipole and the other properties are unchecked.", "properties": {"barrier for holes": {"bar": "missed, with an error in a change of 0.63 eV, where 0.5 was allowed and predicting no change gives 1.03", "least_change_taken_as_resolved": "0.65 eV"}}, "failed": {"barrier for electrons": "an error in a change of 1.63 eV, against a bar of 0.50 and 1.60 for predicting no change"}}, "known_limit": "Against 12 measured cases on GaN and SiC, ten of this method's conduction edges were within about 0.8 eV, as often high as low. MgO's was about 3 eV too low, and that of an oxide of Al and Ti 1.5 eV too high. So a change in the barrier for electrons between insulators was no better than predicting none.", "caveats": ["By our own rule, a cell is partly crystallised if its cations' strongest Bragg peak is over half a perfect crystal's. Glassy ones have 0.15 to 0.4 of it, and some lie between.", "The hybrid's gaps of these glasses can miss those of real films by about 2 eV either way. Silica's is 9.9 eV against a measured 8.9 (Afanas'ev and Stesmans, 2000), and MgO's barriers on GaN are 2.3 eV for holes and 0.1 for electrons, against a measured 1.2 and 2.8 (Supardan and colleagues, 2019)."], "against_photoemission": "This very pair wasn't compared. In the check's La₂O₃ on GaN, the barrier for holes is 0.97 eV below one group's measured value. Nitrogen moves the valence edge, and this design may miss by another amount.", "quench_ps": 13.8, "partly_crystallised": false, "strongest_bragg_peak_of_the_cations": 0.442, "barriers_ev": {"electrons": 0.753, "holes": -1.106}, "r2scan_gap_at_one_k_point_ev": 1.229, "largest_force_left_ev_angstrom": 0.216, "structure_from_learned_potential": {"lattice_angstrom": [[9.567, 5.524, 0.0], [-9.567, 5.524, 0.0], [0.0, 0.0, 49.915]], "sites_fractional": [["Ga", 0.0053, 0.5039, 0.5628], ["Ga", 0.1846, 0.8381, 0.5635], ["Ga", 0.0004, 0.988, 0.5626], ["Ga", 0.1535, 0.3257, 0.5648], ["Ga", 0.3488, 0.6661, 0.5605], ["Ga", 0.3438, 0.1792, 0.563], ["Ga", 0.4984, 0.5178, 0.5606], ["Ga", 0.6464, 0.8113, 0.56], ["Ga", 0.5002, 0.0023, 0.5503], ["Ga", 0.6779, 0.3382, 0.5648], ["Ga", 0.823, 0.6614, 0.5632], ["Ga", 0.8181, 0.1467, 0.5624], ["N", 0.1781, 0.668, 0.5501], ["N", 0.3356, 0.0089, 0.5484], ["N", 0.1656, 0.1628, 0.5512], ["N", 0.3198, 0.487, 0.548], ["N", 0.4993, 0.8368, 0.5457], ["N", 0.5094, 0.3472, 0.5511], ["N", 0.6683, 0.6645, 0.5457], ["N", 0.8271, 0.984, 0.5505], ["N", 0.6673, 0.1693, 0.5478], ["N", 0.8384, 0.5025, 0.5496], ["N", 0.0062, 0.8247, 0.5506], ["N", 0.9864, 0.3238, 0.5507], ["Ga", 0.1676, 0.6665, 0.5105], ["Ga", 0.3294, 0.0007, 0.5086], ["Ga", 0.1665, 0.167, 0.5111], ["Ga", 0.331, 0.4971, 0.5095], ["Ga", 0.4999, 0.8311, 0.5071], ["Ga", 0.5024, 0.3361, 0.511], ["Ga", 0.6677, 0.6658, 0.5082], ["Ga", 0.8331, 0.9978, 0.5105], ["Ga", 0.6708, 0.1713, 0.5086], ["Ga", 0.8341, 0.5009, 0.5107], ["Ga", 0.9999, 0.8311, 0.511], ["Ga", 0.9991, 0.3328, 0.511], ["N", 0.0, 0.5, 0.4973], ["N", 0.1667, 0.8333, 0.4973], ["N", 0.0, 0.0, 0.4973], ["N", 0.1667, 0.3333, 0.4973], ["N", 0.3333, 0.6667, 0.4973], ["N", 0.3333, 0.1667, 0.4973], ["N", 0.5, 0.5, 0.4973], ["N", 0.6667, 0.8333, 0.4973], ["N", 0.5, 0.0, 0.4973], ["N", 0.6667, 0.3333, 0.4973], ["N", 0.8333, 0.6667, 0.4973], ["N", 0.8333, 0.1667, 0.4973], ["Ga", 0.0, 0.5, 0.458], ["Ga", 0.1667, 0.8333, 0.458], ["Ga", 0.0, 0.0, 0.458], ["Ga", 0.1667, 0.3333, 0.458], ["Ga", 0.3333, 0.6667, 0.458], ["Ga", 0.3333, 0.1667, 0.458], ["Ga", 0.5, 0.5, 0.458], ["Ga", 0.6667, 0.8333, 0.458], ["Ga", 0.5, 0.0, 0.458], ["Ga", 0.6667, 0.3333, 0.458], ["Ga", 0.8333, 0.6667, 0.458], ["Ga", 0.8333, 0.1667, 0.458], ["N", 0.1667, 0.6667, 0.4452], ["N", 0.3333, 1.0, 0.4452], ["N", 0.1667, 0.1667, 0.4452], ["N", 0.3333, 0.5, 0.4452], ["N", 0.5, 0.8333, 0.4452], ["N", 0.5, 0.3333, 0.4452], ["N", 0.6667, 0.6667, 0.4452], ["N", 0.8333, 1.0, 0.4452], ["N", 0.6667, 0.1667, 0.4452], ["N", 0.8333, 0.5, 0.4452], ["N", 0.0, 0.8333, 0.4452], ["N", 1.0, 0.3333, 0.4452], ["Ga", 0.1667, 0.6667, 0.406], ["Ga", 0.3333, 1.0, 0.406], ["Ga", 0.1667, 0.1667, 0.406], ["Ga", 0.3333, 0.5, 0.406], ["Ga", 0.5, 0.8333, 0.406], ["Ga", 0.5, 0.3333, 0.406], ["Ga", 0.6667, 0.6667, 0.406], ["Ga", 0.8333, 1.0, 0.406], ["Ga", 0.6667, 0.1667, 0.406], ["Ga", 0.8333, 0.5, 0.406], ["Ga", 0.0, 0.8333, 0.406], ["Ga", 1.0, 0.3333, 0.406], ["N", 0.0, 0.5, 0.3932], ["N", 0.1667, 0.8333, 0.3932], ["N", 0.0, 0.0, 0.3932], ["N", 0.1667, 0.3333, 0.3932], ["N", 0.3333, 0.6667, 0.3932], ["N", 0.3333, 0.1667, 0.3932], ["N", 0.5, 0.5, 0.3932], ["N", 0.6667, 0.8333, 0.3932], ["N", 0.5, 0.0, 0.3932], ["N", 0.6667, 0.3333, 0.3932], ["N", 0.8333, 0.6667, 0.3932], ["N", 0.8333, 0.1667, 0.3932], ["Ga", 0.0, 0.5, 0.354], ["Ga", 0.1667, 0.8333, 0.354], ["Ga", 0.0, 0.0, 0.354], ["Ga", 0.1667, 0.3333, 0.354], ["Ga", 0.3333, 0.6667, 0.354], ["Ga", 0.3333, 0.1667, 0.354], ["Ga", 0.5, 0.5, 0.354], ["Ga", 0.6667, 0.8333, 0.354], ["Ga", 0.5, 0.0, 0.354], ["Ga", 0.6667, 0.3333, 0.354], ["Ga", 0.8333, 0.6667, 0.354], ["Ga", 0.8333, 0.1667, 0.354], ["N", 0.1667, 0.6667, 0.3412], ["N", 0.3333, 1.0, 0.3412], ["N", 0.1667, 0.1667, 0.3412], ["N", 0.3333, 0.5, 0.3412], ["N", 0.5, 0.8333, 0.3412], ["N", 0.5, 0.3333, 0.3412], ["N", 0.6667, 0.6667, 0.3412], ["N", 0.8333, 1.0, 0.3412], ["N", 0.6667, 0.1667, 0.3412], ["N", 0.8333, 0.5, 0.3412], ["N", 0.0, 0.8333, 0.3412], ["N", 1.0, 0.3333, 0.3412], ["H", 0.3333, 1.0, 0.3207], ["H", 0.1667, 0.1667, 0.3207], ["H", 0.3333, 0.5, 0.3207], ["H", 0.5, 0.8333, 0.3207], ["H", 0.6667, 0.6667, 0.3207], ["H", 0.6667, 0.1667, 0.3207], ["H", 0.8333, 0.5, 0.3207], ["H", 0.0, 0.8333, 0.3207], ["H", 1.0, 0.3333, 0.3207], ["Ga", 0.004, 0.4981, 0.0085], ["Ga", 0.1607, 0.8323, 0.9986], ["Ga", 0.9993, 0.9925, 0.0002], ["Ga", 0.186, 0.3311, 0.0007], ["Ga", 0.3247, 0.6608, 0.9993], ["Ga", 0.3347, 0.1871, 0.0015], ["Ga", 0.4799, 0.4814, 0.0001], ["Ga", 0.6583, 0.8257, 0.9983], ["Ga", 0.4988, 0.0094, 0.9992], ["Ga", 0.6812, 0.3565, 0.9994], ["Ga", 0.8207, 0.6424, 0.9984], ["Ga", 0.8392, 0.1628, 0.9992], ["N", 0.167, 0.6708, 0.0135], ["N", 0.3283, 0.007, 0.011], ["N", 0.159, 0.1585, 0.0152], ["N", 0.3324, 0.5056, 0.0151], ["N", 0.4941, 0.8351, 0.0109], ["N", 0.5096, 0.3352, 0.0146], ["N", 0.6569, 0.6556, 0.0103], ["N", 0.8288, 0.9917, 0.0121], ["N", 0.674, 0.1767, 0.0102], ["N", 0.8419, 0.4999, 0.0174], ["N", 0.9876, 0.8188, 0.0116], ["N", 0.0102, 0.3312, 0.0112], ["Ga", 0.1692, 0.6697, 0.053], ["Ga", 0.3325, 0.0012, 0.0513], ["Ga", 0.1654, 0.165, 0.0533], ["Ga", 0.3337, 0.5013, 0.0531], ["Ga", 0.4996, 0.8335, 0.0511], ["Ga", 0.5016, 0.3337, 0.053], ["Ga", 0.6654, 0.6653, 0.0509], ["Ga", 0.8327, 0.9981, 0.0515], ["Ga", 0.6677, 0.1689, 0.051], ["Ga", 0.8325, 0.5003, 0.0548], ["Ga", 0.998, 0.8307, 0.0513], ["Ga", 0.0013, 0.3306, 0.0526], ["N", 0.0, 0.5, 0.0649], ["N", 0.1667, 0.8333, 0.0649], ["N", 0.0, 0.0, 0.0649], ["N", 0.1667, 0.3333, 0.0649], ["N", 0.3333, 0.6667, 0.0649], ["N", 0.3333, 0.1667, 0.0649], ["N", 0.5, 0.5, 0.0649], ["N", 0.6667, 0.8333, 0.0649], ["N", 0.5, 0.0, 0.0649], ["N", 0.6667, 0.3333, 0.0649], ["N", 0.8333, 0.6667, 0.0649], ["N", 0.8333, 0.1667, 0.0649], ["Ga", 0.0, 0.5, 0.1041], ["Ga", 0.1667, 0.8333, 0.1041], ["Ga", 0.0, 0.0, 0.1041], ["Ga", 0.1667, 0.3333, 0.1041], ["Ga", 0.3333, 0.6667, 0.1041], ["Ga", 0.3333, 0.1667, 0.1041], ["Ga", 0.5, 0.5, 0.1041], ["Ga", 0.6667, 0.8333, 0.1041], ["Ga", 0.5, 0.0, 0.1041], ["Ga", 0.6667, 0.3333, 0.1041], ["Ga", 0.8333, 0.6667, 0.1041], ["Ga", 0.8333, 0.1667, 0.1041], ["N", 0.1667, 0.6667, 0.1169], ["N", 0.3333, 1.0, 0.1169], ["N", 0.1667, 0.1667, 0.1169], ["N", 0.3333, 0.5, 0.1169], ["N", 0.5, 0.8333, 0.1169], ["N", 0.5, 0.3333, 0.1169], ["N", 0.6667, 0.6667, 0.1169], ["N", 0.8333, 1.0, 0.1169], ["N", 0.6667, 0.1667, 0.1169], ["N", 0.8333, 0.5, 0.1169], ["N", 0.0, 0.8333, 0.1169], ["N", 1.0, 0.3333, 0.1169], ["Ga", 0.1667, 0.6667, 0.1561], ["Ga", 0.3333, 1.0, 0.1561], ["Ga", 0.1667, 0.1667, 0.1561], ["Ga", 0.3333, 0.5, 0.1561], ["Ga", 0.5, 0.8333, 0.1561], ["Ga", 0.5, 0.3333, 0.1561], ["Ga", 0.6667, 0.6667, 0.1561], ["Ga", 0.8333, 1.0, 0.1561], ["Ga", 0.6667, 0.1667, 0.1561], ["Ga", 0.8333, 0.5, 0.1561], ["Ga", 0.0, 0.8333, 0.1561], ["Ga", 1.0, 0.3333, 0.1561], ["N", 0.0, 0.5, 0.1689], ["N", 0.1667, 0.8333, 0.1689], ["N", 0.0, 0.0, 0.1689], ["N", 0.1667, 0.3333, 0.1689], ["N", 0.3333, 0.6667, 0.1689], ["N", 0.3333, 0.1667, 0.1689], ["N", 0.5, 0.5, 0.1689], ["N", 0.6667, 0.8333, 0.1689], ["N", 0.5, 0.0, 0.1689], ["N", 0.6667, 0.3333, 0.1689], ["N", 0.8333, 0.6667, 0.1689], ["N", 0.8333, 0.1667, 0.1689], ["Ga", 0.0, 0.5, 0.2081], ["Ga", 0.1667, 0.8333, 0.2081], ["Ga", 0.0, 0.0, 0.2081], ["Ga", 0.1667, 0.3333, 0.2081], ["Ga", 0.3333, 0.6667, 0.2081], ["Ga", 0.3333, 0.1667, 0.2081], ["Ga", 0.5, 0.5, 0.2081], ["Ga", 0.6667, 0.8333, 0.2081], ["Ga", 0.5, 0.0, 0.2081], ["Ga", 0.6667, 0.3333, 0.2081], ["Ga", 0.8333, 0.6667, 0.2081], ["Ga", 0.8333, 0.1667, 0.2081], ["N", 0.1667, 0.6667, 0.221], ["N", 0.3333, 1.0, 0.221], ["N", 0.1667, 0.1667, 0.221], ["N", 0.3333, 0.5, 0.221], ["N", 0.5, 0.8333, 0.221], ["N", 0.5, 0.3333, 0.221], ["N", 0.6667, 0.6667, 0.221], ["N", 0.8333, 1.0, 0.221], ["N", 0.6667, 0.1667, 0.221], ["N", 0.8333, 0.5, 0.221], ["N", 0.0, 0.8333, 0.221], ["N", 1.0, 0.3333, 0.221], ["H", 0.3333, 1.0, 0.2414], ["H", 0.1667, 0.1667, 0.2414], ["H", 0.3333, 0.5, 0.2414], ["H", 0.5, 0.8333, 0.2414], ["H", 0.6667, 0.6667, 0.2414], ["H", 0.6667, 0.1667, 0.2414], ["H", 0.8333, 0.5, 0.2414], ["H", 0.0, 0.8333, 0.2414], ["H", 1.0, 0.3333, 0.2414], ["La", 0.2236, 0.6, 0.7995], ["La", 0.8164, 0.4679, 0.683], ["O", 0.8529, 0.9327, 0.7995], ["N", 0.6945, 0.3156, 0.602], ["O", 0.3604, 0.3122, 0.8592], ["La", 0.2993, 0.543, 0.6202], ["O", 0.1171, 0.1515, 0.8208], ["O", 0.2793, 0.6206, 0.9632], ["O", 0.4466, 0.0253, 0.8579], ["La", 0.3825, 0.2854, 0.6802], ["O", 0.6103, 0.5143, 0.8882], ["O", 0.3706, 0.4009, 0.6407], ["O", 0.2736, 0.4053, 0.7709], ["La", 0.8201, 0.7163, 0.875], ["La", 0.5214, 0.0883, 0.6144], ["O", 0.2341, 0.8581, 0.6], ["O", 0.5277, 0.2754, 0.9256], ["O", 0.9105, 0.1701, 0.8622], ["O", 0.9363, 0.4107, 0.9243], ["La", 0.1207, 0.1717, 0.8715], ["N", 0.3321, 0.3339, 0.9732], ["O", 0.3051, 0.6488, 0.6595], ["N", 0.7818, 0.6615, 0.6003], ["La", 0.0341, 0.9024, 0.8132], ["O", 0.1564, 0.8237, 0.9618], ["O", 0.6447, 0.8173, 0.9609], ["O", 0.1595, 0.1649, 0.9171], ["O", 0.9961, 0.9602, 0.6], ["La", 0.5568, 0.7833, 0.6779], ["La", 0.7062, 0.2243, 0.9414], ["La", 0.902, 0.1664, 0.6919], ["La", 0.9692, 0.3909, 0.7532], ["O", 0.1766, 0.4127, 0.8873], ["La", 0.3523, 0.3408, 0.8121], ["La", 0.1654, 0.1992, 0.7449], ["La", 0.5241, 0.2644, 0.8788], ["N", 0.3371, 0.854, 0.7039], ["O", 0.3818, 0.1954, 0.5997], ["La", 0.5501, 0.0847, 0.6948], ["N", 0.7345, 0.3204, 0.8585], ["La", 0.9585, 0.4122, 0.8786], ["N", 0.1291, 0.3269, 0.6023], ["La", 0.8474, 0.9293, 0.7528], ["O", 0.2097, 0.8093, 0.8205], ["O", 0.6632, 0.0116, 0.821], ["La", 0.2025, 0.4066, 0.9348], ["O", 0.9386, 0.1665, 0.7632], ["La", 0.422, 0.5492, 0.8727], ["N", 0.5684, 0.3741, 0.7893], ["La", 0.264, 0.062, 0.9418], ["La", 0.4448, 0.9858, 0.8097], ["O", 0.9479, 0.0745, 0.6509], ["N", 0.6029, 0.3373, 0.6626], ["O", 0.0269, 0.532, 0.6002], ["N", 0.5307, 0.9787, 0.6537], ["La", 0.4405, 0.8259, 0.9388], ["La", 0.222, 0.5712, 0.7048], ["La", 0.848, 0.9679, 0.9383], ["La", 0.986, 0.9104, 0.6757], ["O", 0.0321, 0.0034, 0.9639], ["O", 0.995, 0.0299, 0.7129], ["La", 0.595, 0.5239, 0.9353], ["La", 0.7741, 0.8842, 0.6178], ["O", 0.0587, 0.9275, 0.8628], ["O", 0.3013, 0.9111, 0.9129], ["La", 0.9995, 0.7176, 0.6158], ["O", 0.8544, 0.1576, 0.9625], ["O", 0.92, 0.355, 0.6653], ["N", 0.7563, 0.4966, 0.9675], ["La", 0.7746, 0.4524, 0.8179], ["O", 0.6361, 0.7401, 0.7645], ["N", 0.9563, 0.4105, 0.7996], ["O", 0.8302, 0.6851, 0.828], ["N", 0.43, 0.0089, 0.7603], ["La", 0.487, 0.8305, 0.7455], ["O", 0.7474, 0.7765, 0.6577], ["La", 0.977, 0.6429, 0.9366], ["N", 0.4982, 0.6724, 0.5874], ["La", 0.9073, 0.3052, 0.6195], ["O", 0.8272, 0.7311, 0.9234], ["La", 0.6221, 0.7675, 0.8144], ["O", 0.0717, 0.9523, 0.7642], ["N", 0.4038, 0.2806, 0.7278], ["La", 0.2129, 0.8476, 0.8708], ["O", 0.4945, 0.0278, 0.9622], ["O", 0.4186, 0.5771, 0.9207], ["N", 0.4443, 0.6249, 0.7144], ["O", 0.6681, 0.0256, 0.9162], ["La", 0.2692, 0.8481, 0.6601], ["La", 0.5933, 0.4424, 0.6203], ["O", 0.0926, 0.33, 0.7166], ["La", 0.4912, 0.512, 0.7499], ["N", 0.3899, 0.5569, 0.8253], ["La", 0.6672, 0.0301, 0.8684], ["O", 0.9991, 0.699, 0.6633], ["O", 0.4428, 0.7934, 0.7923], ["N", 0.6738, 0.9761, 0.7106], ["O", 0.7528, 0.0822, 0.5978], ["N", 0.2258, 0.0502, 0.6618], ["O", 0.0022, 0.6481, 0.8877], ["La", 0.5661, 0.2453, 0.7525], ["O", 0.6473, 0.7948, 0.8638], ["La", 0.2081, 0.865, 0.7421], ["La", 0.9097, 0.167, 0.8119], ["La", 0.1763, 0.1572, 0.6225], ["O", 0.7742, 0.3277, 0.7215], ["N", 0.1733, 0.6354, 0.7501]]}, "structure_after_r2scan": {"lattice_angstrom": [[9.567, 5.524, 0.0], [-9.567, 5.524, 0.0], [0.0, 0.0, 49.915]], "sites_fractional": [["Ga", 0.0044, 0.5019, 0.5637], ["Ga", 0.1812, 0.8374, 0.5637], ["Ga", 0.0034, 0.9905, 0.5634], ["Ga", 0.1544, 0.3279, 0.5651], ["Ga", 0.3499, 0.6683, 0.5601], ["Ga", 0.3434, 0.1795, 0.5634], ["Ga", 0.4991, 0.5192, 0.5613], ["Ga", 0.6466, 0.8136, 0.5599], ["Ga", 0.5003, 0.0047, 0.5498], ["Ga", 0.6787, 0.3402, 0.5659], ["Ga", 0.8237, 0.6626, 0.564], ["Ga", 0.8204, 0.1488, 0.5623], ["N", 0.1772, 0.6677, 0.5503], ["N", 0.3343, 0.0086, 0.5483], ["N", 0.1667, 0.1647, 0.5511], ["N", 0.3216, 0.4893, 0.548], ["N", 0.5, 0.8391, 0.5454], ["N", 0.5095, 0.3477, 0.5512], ["N", 0.669, 0.6656, 0.546], ["N", 0.8292, 0.9853, 0.5505], ["N", 0.6685, 0.1713, 0.5479], ["N", 0.8392, 0.5034, 0.55], ["N", 0.0055, 0.8261, 0.5506], ["N", 0.9873, 0.3247, 0.5504], ["Ga", 0.1673, 0.6663, 0.5109], ["Ga", 0.3287, 0.0008, 0.5089], ["Ga", 0.1665, 0.1672, 0.5114], ["Ga", 0.3313, 0.497, 0.5097], ["Ga", 0.5, 0.8314, 0.5071], ["Ga", 0.5026, 0.3365, 0.5115], ["Ga", 0.6678, 0.6657, 0.5086], ["Ga", 0.8335, 0.9978, 0.5108], ["Ga", 0.6715, 0.1722, 0.5089], ["Ga", 0.8342, 0.501, 0.5112], ["Ga", 0.9996, 0.8313, 0.5113], ["Ga", 0.9991, 0.3331, 0.5111], ["N", 0.0, 0.5, 0.4973], ["N", 0.1667, 0.8333, 0.4973], ["N", 0.0, 0.0, 0.4973], ["N", 0.1667, 0.3333, 0.4973], ["N", 0.3333, 0.6667, 0.4973], ["N", 0.3333, 0.1667, 0.4973], ["N", 0.5, 0.5, 0.4973], ["N", 0.6667, 0.8333, 0.4973], ["N", 0.5, 0.0, 0.4973], ["N", 0.6667, 0.3333, 0.4973], ["N", 0.8333, 0.6667, 0.4973], ["N", 0.8333, 0.1667, 0.4973], ["Ga", 0.0, 0.5, 0.458], ["Ga", 0.1667, 0.8333, 0.458], ["Ga", 0.0, 0.0, 0.458], ["Ga", 0.1667, 0.3333, 0.458], ["Ga", 0.3333, 0.6667, 0.458], ["Ga", 0.3333, 0.1667, 0.458], ["Ga", 0.5, 0.5, 0.458], ["Ga", 0.6667, 0.8333, 0.458], ["Ga", 0.5, 0.0, 0.458], ["Ga", 0.6667, 0.3333, 0.458], ["Ga", 0.8333, 0.6667, 0.458], ["Ga", 0.8333, 0.1667, 0.458], ["N", 0.1667, 0.6667, 0.4452], ["N", 0.3333, 1.0, 0.4452], ["N", 0.1667, 0.1667, 0.4452], ["N", 0.3333, 0.5, 0.4452], ["N", 0.5, 0.8333, 0.4452], ["N", 0.5, 0.3333, 0.4452], ["N", 0.6667, 0.6667, 0.4452], ["N", 0.8333, 1.0, 0.4452], ["N", 0.6667, 0.1667, 0.4452], ["N", 0.8333, 0.5, 0.4452], ["N", 0.0, 0.8333, 0.4452], ["N", 1.0, 0.3333, 0.4452], ["Ga", 0.1667, 0.6667, 0.406], ["Ga", 0.3333, 1.0, 0.406], ["Ga", 0.1667, 0.1667, 0.406], ["Ga", 0.3333, 0.5, 0.406], ["Ga", 0.5, 0.8333, 0.406], ["Ga", 0.5, 0.3333, 0.406], ["Ga", 0.6667, 0.6667, 0.406], ["Ga", 0.8333, 1.0, 0.406], ["Ga", 0.6667, 0.1667, 0.406], ["Ga", 0.8333, 0.5, 0.406], ["Ga", 0.0, 0.8333, 0.406], ["Ga", 1.0, 0.3333, 0.406], ["N", 0.0, 0.5, 0.3932], ["N", 0.1667, 0.8333, 0.3932], ["N", 0.0, 0.0, 0.3932], ["N", 0.1667, 0.3333, 0.3932], ["N", 0.3333, 0.6667, 0.3932], ["N", 0.3333, 0.1667, 0.3932], ["N", 0.5, 0.5, 0.3932], ["N", 0.6667, 0.8333, 0.3932], ["N", 0.5, 0.0, 0.3932], ["N", 0.6667, 0.3333, 0.3932], ["N", 0.8333, 0.6667, 0.3932], ["N", 0.8333, 0.1667, 0.3932], ["Ga", 0.0, 0.5, 0.354], ["Ga", 0.1667, 0.8333, 0.354], ["Ga", 0.0, 0.0, 0.354], ["Ga", 0.1667, 0.3333, 0.354], ["Ga", 0.3333, 0.6667, 0.354], ["Ga", 0.3333, 0.1667, 0.354], ["Ga", 0.5, 0.5, 0.354], ["Ga", 0.6667, 0.8333, 0.354], ["Ga", 0.5, 0.0, 0.354], ["Ga", 0.6667, 0.3333, 0.354], ["Ga", 0.8333, 0.6667, 0.354], ["Ga", 0.8333, 0.1667, 0.354], ["N", 0.1667, 0.6667, 0.3412], ["N", 0.3333, 1.0, 0.3412], ["N", 0.1667, 0.1667, 0.3412], ["N", 0.3333, 0.5, 0.3412], ["N", 0.5, 0.8333, 0.3412], ["N", 0.5, 0.3333, 0.3412], ["N", 0.6667, 0.6667, 0.3412], ["N", 0.8333, 1.0, 0.3412], ["N", 0.6667, 0.1667, 0.3412], ["N", 0.8333, 0.5, 0.3412], ["N", 0.0, 0.8333, 0.3412], ["N", 1.0, 0.3333, 0.3412], ["H", 0.3333, 1.0, 0.3207], ["H", 0.1667, 0.1667, 0.3207], ["H", 0.3333, 0.5, 0.3207], ["H", 0.5, 0.8333, 0.3207], ["H", 0.6667, 0.6667, 0.3207], ["H", 0.6667, 0.1667, 0.3207], ["H", 0.8333, 0.5, 0.3207], ["H", 0.0, 0.8333, 0.3207], ["H", 1.0, 0.3333, 0.3207], ["Ga", 0.0049, 0.5008, 0.0074], ["Ga", 0.1629, 0.8365, 0.9987], ["Ga", 0.0011, 0.9959, 0.0001], ["Ga", 0.1873, 0.3331, 0.0005], ["Ga", 0.3265, 0.6646, 0.9991], ["Ga", 0.3359, 0.1895, 0.0016], ["Ga", 0.4802, 0.4829, 0.9999], ["Ga", 0.6608, 0.8284, 0.9982], ["Ga", 0.5014, 0.0133, 0.9987], ["Ga", 0.683, 0.3586, 0.9992], ["Ga", 0.8226, 0.6439, 0.998], ["Ga", 0.8393, 0.1654, 0.9989], ["N", 0.1677, 0.6732, 0.0134], ["N", 0.331, 0.01, 0.0112], ["N", 0.1608, 0.1611, 0.0155], ["N", 0.3332, 0.5083, 0.015], ["N", 0.4964, 0.8383, 0.0109], ["N", 0.5114, 0.3377, 0.0146], ["N", 0.6582, 0.6574, 0.0104], ["N", 0.8303, 0.9948, 0.0121], ["N", 0.6753, 0.1788, 0.0107], ["N", 0.8434, 0.5019, 0.0174], ["N", 0.9889, 0.8218, 0.0117], ["N", 0.0112, 0.3338, 0.0112], ["Ga", 0.1688, 0.6696, 0.0526], ["Ga", 0.333, 0.0017, 0.051], ["Ga", 0.1655, 0.1654, 0.0532], ["Ga", 0.3338, 0.5016, 0.0529], ["Ga", 0.4998, 0.8341, 0.0507], ["Ga", 0.5019, 0.334, 0.0528], ["Ga", 0.6654, 0.6652, 0.0506], ["Ga", 0.8329, 0.9986, 0.0513], ["Ga", 0.6679, 0.1693, 0.0507], ["Ga", 0.8328, 0.5004, 0.0546], ["Ga", 0.9978, 0.8308, 0.051], ["Ga", 0.0016, 0.3313, 0.052], ["N", 0.0, 0.5, 0.0649], ["N", 0.1667, 0.8333, 0.0649], ["N", 0.0, 0.0, 0.0649], ["N", 0.1667, 0.3333, 0.0649], ["N", 0.3333, 0.6667, 0.0649], ["N", 0.3333, 0.1667, 0.0649], ["N", 0.5, 0.5, 0.0649], ["N", 0.6667, 0.8333, 0.0649], ["N", 0.5, 0.0, 0.0649], ["N", 0.6667, 0.3333, 0.0649], ["N", 0.8333, 0.6667, 0.0649], ["N", 0.8333, 0.1667, 0.0649], ["Ga", 0.0, 0.5, 0.1041], ["Ga", 0.1667, 0.8333, 0.1041], ["Ga", 0.0, 0.0, 0.1041], ["Ga", 0.1667, 0.3333, 0.1041], ["Ga", 0.3333, 0.6667, 0.1041], ["Ga", 0.3333, 0.1667, 0.1041], ["Ga", 0.5, 0.5, 0.1041], ["Ga", 0.6667, 0.8333, 0.1041], ["Ga", 0.5, 0.0, 0.1041], ["Ga", 0.6667, 0.3333, 0.1041], ["Ga", 0.8333, 0.6667, 0.1041], ["Ga", 0.8333, 0.1667, 0.1041], ["N", 0.1667, 0.6667, 0.1169], ["N", 0.3333, 1.0, 0.1169], ["N", 0.1667, 0.1667, 0.1169], ["N", 0.3333, 0.5, 0.1169], ["N", 0.5, 0.8333, 0.1169], ["N", 0.5, 0.3333, 0.1169], ["N", 0.6667, 0.6667, 0.1169], ["N", 0.8333, 1.0, 0.1169], ["N", 0.6667, 0.1667, 0.1169], ["N", 0.8333, 0.5, 0.1169], ["N", 0.0, 0.8333, 0.1169], ["N", 1.0, 0.3333, 0.1169], ["Ga", 0.1667, 0.6667, 0.1561], ["Ga", 0.3333, 1.0, 0.1561], ["Ga", 0.1667, 0.1667, 0.1561], ["Ga", 0.3333, 0.5, 0.1561], ["Ga", 0.5, 0.8333, 0.1561], ["Ga", 0.5, 0.3333, 0.1561], ["Ga", 0.6667, 0.6667, 0.1561], ["Ga", 0.8333, 1.0, 0.1561], ["Ga", 0.6667, 0.1667, 0.1561], ["Ga", 0.8333, 0.5, 0.1561], ["Ga", 0.0, 0.8333, 0.1561], ["Ga", 1.0, 0.3333, 0.1561], ["N", 0.0, 0.5, 0.1689], ["N", 0.1667, 0.8333, 0.1689], ["N", 0.0, 0.0, 0.1689], ["N", 0.1667, 0.3333, 0.1689], ["N", 0.3333, 0.6667, 0.1689], ["N", 0.3333, 0.1667, 0.1689], ["N", 0.5, 0.5, 0.1689], ["N", 0.6667, 0.8333, 0.1689], ["N", 0.5, 0.0, 0.1689], ["N", 0.6667, 0.3333, 0.1689], ["N", 0.8333, 0.6667, 0.1689], ["N", 0.8333, 0.1667, 0.1689], ["Ga", 0.0, 0.5, 0.2081], ["Ga", 0.1667, 0.8333, 0.2081], ["Ga", 0.0, 0.0, 0.2081], ["Ga", 0.1667, 0.3333, 0.2081], ["Ga", 0.3333, 0.6667, 0.2081], ["Ga", 0.3333, 0.1667, 0.2081], ["Ga", 0.5, 0.5, 0.2081], ["Ga", 0.6667, 0.8333, 0.2081], ["Ga", 0.5, 0.0, 0.2081], ["Ga", 0.6667, 0.3333, 0.2081], ["Ga", 0.8333, 0.6667, 0.2081], ["Ga", 0.8333, 0.1667, 0.2081], ["N", 0.1667, 0.6667, 0.221], ["N", 0.3333, 1.0, 0.221], ["N", 0.1667, 0.1667, 0.221], ["N", 0.3333, 0.5, 0.221], ["N", 0.5, 0.8333, 0.221], ["N", 0.5, 0.3333, 0.221], ["N", 0.6667, 0.6667, 0.221], ["N", 0.8333, 1.0, 0.221], ["N", 0.6667, 0.1667, 0.221], ["N", 0.8333, 0.5, 0.221], ["N", 0.0, 0.8333, 0.221], ["N", 1.0, 0.3333, 0.221], ["H", 0.3333, 1.0, 0.2414], ["H", 0.1667, 0.1667, 0.2414], ["H", 0.3333, 0.5, 0.2414], ["H", 0.5, 0.8333, 0.2414], ["H", 0.6667, 0.6667, 0.2414], ["H", 0.6667, 0.1667, 0.2414], ["H", 0.8333, 0.5, 0.2414], ["H", 0.0, 0.8333, 0.2414], ["H", 1.0, 0.3333, 0.2414], ["La", 0.2348, 0.6395, 0.8014], ["La", 0.8277, 0.5018, 0.6859], ["O", 0.8547, 0.949, 0.799], ["N", 0.693, 0.3134, 0.603], ["O", 0.3651, 0.3342, 0.8576], ["La", 0.2938, 0.5555, 0.6197], ["O", 0.1277, 0.1611, 0.8201], ["O", 0.2836, 0.6293, 0.9633], ["O", 0.4524, 0.0435, 0.8585], ["La", 0.3861, 0.3402, 0.6843], ["O", 0.6153, 0.5291, 0.8881], ["O", 0.3705, 0.4185, 0.6401], ["O", 0.2283, 0.4043, 0.7738], ["La", 0.8264, 0.7338, 0.8741], ["La", 0.5238, 0.0773, 0.61], ["O", 0.2252, 0.8543, 0.5999], ["O", 0.5279, 0.2791, 0.9254], ["O", 0.9246, 0.1883, 0.8615], ["O", 0.9627, 0.4287, 0.9249], ["La", 0.1289, 0.1846, 0.8707], ["N", 0.3335, 0.3366, 0.9737], ["O", 0.2962, 0.6794, 0.6559], ["N", 0.7848, 0.6617, 0.6011], ["La", 0.0341, 0.9099, 0.8124], ["O", 0.1609, 0.8337, 0.9624], ["O", 0.6514, 0.8205, 0.9612], ["O", 0.1663, 0.1729, 0.9168], ["O", 0.0034, 0.9689, 0.6006], ["La", 0.5552, 0.82, 0.676], ["La", 0.7155, 0.2366, 0.9392], ["La", 0.9005, 0.2008, 0.6968], ["La", 0.0014, 0.421, 0.7558], ["O", 0.1879, 0.4261, 0.8879], ["La", 0.353, 0.3573, 0.8112], ["La", 0.1623, 0.2075, 0.7459], ["La", 0.5247, 0.2779, 0.8782], ["N", 0.341, 0.882, 0.7015], ["O", 0.3799, 0.1934, 0.5999], ["La", 0.5459, 0.1196, 0.6941], ["N", 0.7418, 0.3234, 0.8645], ["La", 0.975, 0.4286, 0.8781], ["N", 0.1299, 0.3332, 0.6021], ["La", 0.8429, 0.9385, 0.7528], ["O", 0.2197, 0.8434, 0.8203], ["O", 0.6754, 0.045, 0.821], ["La", 0.2063, 0.417, 0.9338], ["O", 0.9312, 0.1785, 0.7612], ["La", 0.4316, 0.5686, 0.872], ["N", 0.5516, 0.3104, 0.8], ["La", 0.2748, 0.0739, 0.9407], ["La", 0.4623, 0.0362, 0.8091], ["O", 0.9451, 0.1081, 0.6498], ["N", 0.6074, 0.3842, 0.6686], ["O", 0.0238, 0.5275, 0.6007], ["N", 0.5315, 0.0184, 0.6519], ["La", 0.4486, 0.8334, 0.9379], ["La", 0.2146, 0.5984, 0.7007], ["La", 0.8538, 0.9762, 0.938], ["La", 0.9821, 0.9443, 0.6755], ["O", 0.0352, 0.0135, 0.9642], ["O", 0.987, 0.0486, 0.7138], ["La", 0.605, 0.5406, 0.9345], ["La", 0.7781, 0.8862, 0.6166], ["O", 0.0621, 0.9392, 0.8629], ["O", 0.2998, 0.9078, 0.9135], ["La", 0.9978, 0.7086, 0.6178], ["O", 0.8548, 0.1647, 0.9626], ["O", 0.9267, 0.3846, 0.6661], ["N", 0.7604, 0.4991, 0.9677], ["La", 0.7742, 0.4499, 0.8218], ["O", 0.6307, 0.7498, 0.7635], ["N", 0.9605, 0.4301, 0.8017], ["O", 0.8349, 0.6906, 0.8283], ["N", 0.4387, 0.0465, 0.7567], ["La", 0.4898, 0.8649, 0.7441], ["O", 0.7432, 0.8006, 0.6576], ["La", 0.9947, 0.6593, 0.9347], ["N", 0.4988, 0.6787, 0.5874], ["La", 0.9051, 0.2954, 0.6226], ["O", 0.8346, 0.7418, 0.9236], ["La", 0.6221, 0.7949, 0.8137], ["O", 0.065, 0.9567, 0.7637], ["N", 0.4109, 0.3287, 0.7328], ["La", 0.2204, 0.8632, 0.8694], ["O", 0.5018, 0.0376, 0.9621], ["O", 0.4283, 0.5956, 0.9207], ["N", 0.4339, 0.6394, 0.7082], ["O", 0.6751, 0.031, 0.9164], ["La", 0.2702, 0.8881, 0.6595], ["La", 0.5905, 0.4394, 0.6229], ["O", 0.1186, 0.3595, 0.7163], ["La", 0.4401, 0.5448, 0.7485], ["N", 0.3948, 0.5824, 0.8245], ["La", 0.6787, 0.0538, 0.8679], ["O", 0.0038, 0.7329, 0.6656], ["O", 0.4521, 0.831, 0.7914], ["N", 0.6685, 0.0071, 0.7087], ["O", 0.7539, 0.0805, 0.5971], ["N", 0.228, 0.091, 0.6665], ["O", 0.011, 0.6613, 0.8868], ["La", 0.5751, 0.2836, 0.7544], ["O", 0.653, 0.8099, 0.8632], ["La", 0.2121, 0.8895, 0.7404], ["La", 0.9223, 0.1868, 0.8109], ["La", 0.1841, 0.1746, 0.624], ["O", 0.804, 0.3587, 0.7222], ["N", 0.2018, 0.6699, 0.7494]]}, "definitions": "The barrier for holes is the channel's valence edge less the insulator's, and that for electrons is the insulator's conduction edge less the channel's. By our own rule, the glass's valence edge passes over one filled level for every 20 anions, which in oxides usually puts it 0.2 to 0.7 eV under the highest, and with nitrogen can put it further. Its conduction edge passes over up to as many empty levels that are spread over fewer than ten atoms.", "run_times": ["r²SCAN and HSE06 on the channel's crystal (4 atoms): 11 s on 16 vCPUs (Intel Xeon).", "melt, quench and vibrations of the glass with PET-MAD, 6 runs (92 atoms): 809 to 1,671 s each on 4 vCPUs (AMD EPYC, Intel Xeon).", "r²SCAN relaxation of the glass in the DFT code, 6 runs (92 atoms): 412 to 1,314 s each on 16 vCPUs (AMD EPYC).", "levels of the glass in the DFT code, once with HSE06 and twice with dielectric-dependent PBE0, 6 runs (92 atoms): 327 to 481 s each on 16 vCPUs (AMD EPYC).", "melt and quench of the insulator on the channel with PET-MAD, 10 runs (275 atoms): 1,224 to 1,689 s each on 16 vCPUs (AMD EPYC).", "r²SCAN relaxation of the stack in the DFT code, 10 runs (365 atoms): 726 to 2,485 s each on 16 vCPUs (AMD EPYC, Intel Xeon)."]}